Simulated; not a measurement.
{"formula": "Ta4Nb4V", "space_group": "I4/mmm", "property": "electric field gradients and quadrupole couplings", "method": {"name": "r²SCAN", "program": "dft", "known_error": "In our tests on 74 crystals, none a known magnet or with a U, 83 quadrupole couplings lay typically 10% from the measured ones, but small ones can be far off, and in four salts with nearly degenerate d orbitals Fe's Mössbauer splittings were mostly 1.6 to 3 times too large."}, "notes": ["The gradients are for atoms at rest. Vzz is the tensor's principal value of largest size. A coupling is the size of eQVzz/h, for the isotope's tabulated quadrupole moment Q (Stone, IAEA, INDC(NDS)-0833, 2021).", "Spin–orbit coupling is left out, which can move the gradients at and beside Ta. In our tests it moved some heavy elements' by next to nothing, and Bi's in Bi₂Se₃ by over half.", "The gradients are those of the magnetic state, whose order, uneven filling of the orbitals or slight distortion can give a site a gradient or an asymmetry that the structure's symmetry forbids. Where it makes a site's atoms differ, the largest is given. An NQR line leaves out the hyperfine field of that order, which would split it.", "The remaining notes are on the crystal's structure and ground state.", "r²SCAN can give a metal moments that are too large, or that the real one lacks, and can choose the wrong order."], "caution": "Some of these results are doubtful; see the notes after them.", "values": {"sites": {"Ta": {"Vzz_1e21_V_per_m2": 1.93, "asymmetry": 0.03, "isotope": "181Ta", "quadrupole_coupling_size_MHz": 148, "highest_NQR_line_MHz": 31.8}, "Nb": {"Vzz_1e21_V_per_m2": 0.5, "asymmetry": 0.28, "Vzz_axis": "along c", "isotope": "93Nb", "quadrupole_coupling_size_MHz": 3.87, "highest_NQR_line_MHz": 0.64}, "V": {"Vzz_1e21_V_per_m2": 0.53, "asymmetry": 0.2, "isotope": "51V", "quadrupole_coupling_size_MHz": 0.662, "highest_NQR_line_MHz": 0.141}}}, "structure": {"cell": {"a": 9.828, "c": 3.292}, "sites": [["Ta", "8h", 0.3369, 0.3369, 0], ["Nb", "8i", 0.3313, 0, 0], ["V", "2a", 0, 0, 0]], "relaxed_in": "r²SCAN", "starting_structure": "a calculated one from the Alexandria database"}, "ground_state": {"method": "r²SCAN", "program": "dft", "energy_above_hull_meV_per_atom": 28, "magnetic_order": "antiferromagnetic"}, "notes_on_the_results": {"notes": ["At Nb, a coarser mesh of k-points changes the gradient by 11%.", "By Löwdin's projections, Nb's d orbitals hold 4.43 electrons, and dxy + dx²−y² − (dxz + dyz)/2 − dz² is −0.01, with z along the axis of Vzz. These counts move charge from anions to cations, so they compare only between sites with like neighbours, and to about 0.03 electron. A positive imbalance makes Vzz more positive, but uneven p orbitals, which aren't counted, often outweigh it.", "At Ta and V, a coarser mesh of k-points may change the gradient by up to a quarter, or by 0.04 × 10²¹ V/m² where it is small."]}, "run_times": {"this_property": ["r²SCAN single point with electric field gradients, 2 runs (18 atoms, spin-polarised): 61 s (288 k-points) and 99 s (600 k-points) on 16 vCPUs (AMD EPYC).", "r²SCAN single point (18 atoms, 288 k-points, spin-polarised): 86 s on 16 vCPUs (AMD EPYC).", "Together these used 66 vCPU-minutes."]}}